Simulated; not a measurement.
{"formula": "Bi3O4Cl", "space_group": "C2/c", "property": "dielectric response", "method": {"name": "r²SCAN perturbation theory, at 0 K", "program": "dft", "known_error": "In our tests of r²SCAN on salts of Pb or Bi, without spin–orbit coupling, the static permittivity was typically 17% from the measured one and up to 68% (12 crystals), and no electronic permittivity under 10 was compared with a measurement."}, "notes": ["The indices and the reflectance, at normal incidence, hold well below the gap and above the vibrations, and the polarisability is by Clausius and Mossotti's relation. A single permittivity is a mean over directions, and the single index and the reflectance follow from the mean electronic permittivity. The principal indices are listed lowest first, and the birefringence is their spread.", "Tensors have x along a and y in the plane of a and b, and a Born tensor is that of the atom at its site's listed position, with a row for each direction of the field. An element's sites are numbered in the structure's order.", "The listed frequencies are harmonic, at Γ and transverse, with each degenerate set given once. Stability away from Γ wasn't calculated.", "The remaining notes are on the crystal's structure and ground state.", "With spin–orbit coupling a gap in r²SCAN is usually too narrow, so it needn't be nearer the real one than the gap without."], "values": {"static_permittivity": 24.1, "electronic_permittivity": 4.97, "ionic_permittivity": 19.1, "refractive_index": 2.23, "principal_refractive_indices": [2.206, 2.218, 2.262], "birefringence": 0.056, "reflectance_below_the_gap": 0.145, "electronic_polarisability_Å3_per_formula_unit": 20.8, "static_permittivity_tensor": [[24.0, 0, -3.6], [0, 19.3, 0], [-3.6, 0, 28.9]], "electronic_permittivity_tensor": [[4.88, 0, -0.06], [0, 4.92, 0], [-0.06, 0, 5.1]], "born_charges_e": [{"site": "Bi1", "mean": 4.52, "tensor": [[4.26, 0, -0.2], [0, 4.4, 0], [-0.08, 0, 4.91]]}, {"site": "Bi2", "mean": 3.78, "tensor": [[3.56, -0.58, -0.34], [-0.34, 3.85, 0.46], [-0.34, 0.16, 3.92]]}, {"site": "O1", "mean": -2.61, "tensor": [[-3.02, 1.0, 0.47], [1.49, -2.68, 0.43], [0.37, 0.96, -2.15]]}, {"site": "O2", "mean": -2.48, "tensor": [[-1.76, 0.21, 0.12], [0.26, -2.43, -0.62], [0.1, -1.18, -3.26]]}, {"site": "Cl", "mean": -1.88, "tensor": [[-1.84, -0.55, -0.29], [-0.43, -1.87, -0.21], [-0.18, -0.11, -1.93]]}], "infrared_active_frequencies_cm-1": [37, 63, 66, 85, 87, 89, 94, 103, 110, 111, 124, 126, 169, 210, 219, 264, 275, 375, 398, 454, 497, 532, 549, 629], "permittivity_that_each_adds": [2.6, 0.23, 4.55, 0.86, 0.28, 0.16, 2.41, 1.61, 0.31, 0.0, 1.16, 0.12, 0.09, 0.06, 1.08, 0.06, 1.67, 0.13, 0.23, 0.09, 0.59, 0.45, 0.37, 0.01], "other_optical_frequencies_cm-1": [48, 49, 71, 83, 84, 94, 102, 144, 146, 163, 171, 210, 275, 348, 379, 388, 400, 510, 533, 638, 653], "highest_polar_longitudinal_frequency_cm-1": 639}, "structure": {"cell": {"a": 19.452, "b": 5.692, "c": 5.73, "beta": 105.69}, "sites": [["Bi", "4e", 0, 0.704, 0.25], ["Bi", "8f", 0.1455, 0.2051, 0.4365], ["O", "8f", 0.0648, 0.4312, 0.4829], ["O", "8f", 0.0927, 0.039, 0.1082], ["Cl", "4c", 0.25, 0.25, 0]], "relaxed_in": "r²SCAN", "starting_structure": "a measured one from the Crystallography Open Database"}, "ground_state": {"method": "r²SCAN", "program": "dft", "energy_above_hull_meV_per_atom": 2, "magnetic_order": "none"}, "notes_on_the_results": {"notes": ["Of the 19.1 that the ions add to the mean permittivity, 4.55 comes from the vibration at 66 cm⁻¹ (kinetic energy 58% Cl, 27% Bi and 15% O), 2.60 from that at 37 cm⁻¹ (75% Bi and 17% O) and 2.41 from that at 94 cm⁻¹ (66% Cl and 25% Bi). The polar vibrations' mean frequency, weighted by what each adds and taken over inverse squares, is 72 cm⁻¹.", "The lowest optical vibration's kinetic energy is 75% Bi and 17% O, and the highest one's 97% O.", "The structure's symmetry forbids piezoelectricity.", "The remaining notes are on the crystal's structure and ground state.", "Without spin–orbit coupling, a wide gap in r²SCAN of an oxide of Bi is typically within about 10% of the measured edge of absorption."]}, "run_times": {"this_property": ["r²SCAN DFPT Γ-point phonons, permittivity and Born charges with their ground state (16 atoms, 36 k-points, further k-points of its own for the field's response): 2.0 min on 4 vCPUs (Intel Xeon 6975P-C).", "r²SCAN DFPT Γ-point phonons with their ground state (16 atoms, 128 k-points): 1.7 min on 16 vCPUs (Intel Xeon).", "Together these used 35 vCPU-minutes."]}}